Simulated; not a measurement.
{"formula": "CoFeO(PO4)", "space_group": "Pnma", "property": "magnetic ordering temperature, exchange couplings and magnons", "method": {"name": "r²SCAN+U (U = 2.3 eV on Co and 2.5 eV on Fe) fit to collinear orders' energies, with a classical Monte Carlo", "program": "The DFT code and UppASD 6.0.2", "known_error": "On oxides and fluorides with a U it was mostly too low, and came within a quarter of the measured ordering temperature for 7 of 9 in our first test but only 1 of 11 in a second, where it gave 0.1 to 2 times the measured one, and it was far too high for a ferromagnetic iodide."}, "notes": ["These values belong to the calculated collinear order, which may well not be the real one, and another order would have others.", "The couplings are from the energies of collinear orders, with the relaxed crystal held. 24 runs were made, in cells of up to 64 atoms. The k-meshes have 16 to 36 points.", "The model leaves out anisotropy, which can hold a collinear order against a small gain.", "The Curie–Weiss temperature is much rougher than an ordering temperature, and can have the wrong sign where couplings compete.", "A coupling's neighbours are the number of such pairs that an atom of its first site has, on average.", "With a U the couplings and magnons may still be too strong. Classical spins order too low, which can hide that in the temperature.", "The remaining notes are on the crystal's structure and ground state.", "In our tests on oxides, the gap in r²SCAN with a U missed measured ones by 0.5 eV on average, and was about as often too wide as too narrow.", "r²SCAN+U can choose the wrong magnetic order, or give one to a crystal that really has none."], "caution": "Some of these results are doubtful; see the notes after them.", "values": {"neel_temperature_K": null, "mean_field_temperature_K": null, "curie_weiss_temperature_K": -367, "model_keeps_the_order": false, "magnon_bandwidth_meV": null, "mean_spins_with_what_they_induce_μB": {"Co": 3.0, "Fe": 5.0}, "chief_couplings": [{"pair": "Co–Fe", "distance_Å": 2.9, "neighbours": 2, "spins": "parallel", "J_meV": 2.1}, {"pair": "Co–Fe", "distance_Å": 3.41, "neighbours": 2, "spins": "opposed", "J_meV": -18.3}, {"pair": "Co–Fe", "distance_Å": 5.22, "neighbours": 2, "spins": "opposed", "J_meV": -0.7}, {"pair": "Co–Fe", "distance_Å": 5.67, "neighbours": 2, "spins": "parallel", "J_meV": -0.36}, {"pair": "Co–Fe", "distance_Å": 5.71, "neighbours": 2, "spins": "opposed", "J_meV": -0.48}, {"pair": "Co–Co", "distance_Å": 3.24, "neighbours": 2, "spins": "parallel", "J_meV": -1.7}, {"pair": "Co–Co", "distance_Å": 6.13, "neighbours": 4, "spins": "opposed", "J_meV": -0.6}, {"pair": "Co–Co", "distance_Å": 6.13, "neighbours": 4, "spins": "opposed", "J_meV": 0.1}, {"pair": "Co–Co", "distance_Å": 6.47, "neighbours": 2, "spins": "parallel", "J_meV": -0.11}, {"pair": "Fe–Fe", "distance_Å": 3.67, "neighbours": 2, "spins": "opposed", "J_meV": -35.5}, {"pair": "Fe–Fe", "distance_Å": 5.02, "neighbours": 2, "spins": "parallel", "J_meV": -3.1}, {"pair": "Fe–Fe", "distance_Å": 5.16, "neighbours": 4, "spins": "opposed", "J_meV": -0.09}, {"pair": "Fe–Fe", "distance_Å": 5.8, "neighbours": 2, "spins": "parallel", "J_meV": 0.45}, {"pair": "Fe–Fe", "distance_Å": 6.47, "neighbours": 2, "spins": "parallel", "J_meV": -3.7}]}, "structure": {"cell": {"a": 7.251, "b": 6.474, "c": 7.474}, "sites": [["Co", "4a", 0, 0, 0], ["Fe", "4c", 0.1486, 0.25, 0.2879], ["P", "4c", 0.3751, 0.25, 0.8625], ["O", "4c", 0.0489, 0.25, 0.5248], ["O", "4c", 0.201, 0.25, 0.9821], ["O", "4c", 0.4002, 0.25, 0.3527], ["O", "8d", 0.1299, 0.5587, 0.2398]], "relaxed_in": "r²SCAN+U (U = 2.3 eV on Co and 2.5 eV on Fe)", "starting_structure": "a measured one from the Crystallography Open Database"}, "ground_state": {"method": "r²SCAN+U", "program": "dft", "energy_above_hull_meV_per_atom": 0, "magnetic_order": "antiferromagnetic"}, "notes_on_the_results": {"notes": ["They are fitted to E = −Σ J e·e over pairs of unit vectors, so a positive J favours parallel spins. There are 16 couplings, out to 6.5 Å, which take in those of longer bonds. Of the couplings, 2 are too small to tell from none, and taken as none. The fit misses the energies by 0.06 meV per spin, where those energies span 76 meV per spin.", "All of one atom's couplings add up to: Co +41.0, Fe +101 meV. In such a sum each counts as positive where it favours this order. In the model, parallel spins lie 76 meV per spin above this order, with the structure held.", "Cooled in UppASD, the model ends in a spiral or canted state, 0.48 meV per spin below this order. That gain is 1.3% of the cooled state's energy. In that state the Co–Fe pairs at 3.41 Å that are opposed in this order have a mean cosine of −0.89, and the Fe–Fe pairs at 6.47 Å that are parallel in this order have a mean cosine of −0.31.", "In a classical Monte Carlo (UppASD) the cooled state orders at 122 K, against 341 K in mean field. Since that state isn't the collinear order that was calculated, neither of its temperatures is given as a value.", "With the same couplings, quantum spins that all had one S would have mean-field and Curie–Weiss temperatures (S + 1)/S times as large as these classical ones. But the model's moments differ in size, and if the real spins do too, no such factor holds."]}, "run_times": {"this_property": ["r²SCAN+U single point, 21 runs (spin-polarised): from 16 s (32 atoms, 36 k-points) to 74 s (64 atoms, 16 k-points) on 16 vCPUs (AMD EPYC), summing to 14 min.", "r²SCAN+U single point, 3 runs (32 atoms, 36 k-points, spin-polarised): 36 to 61 s each on 4 vCPUs (AMD EPYC), summing to 2.3 min.", "UppASD, classical Heisenberg Monte Carlo temperature scan with the model's ground state (8 spins and 88 couplings per cell, supercells of some thousands of spins): 63 s on 16 vCPUs (AMD EPYC).", "Together these used 4.1 vCPU-hours."]}}